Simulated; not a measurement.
{"formula": "RbAg3Se2", "space_group": "C2/m", "property": "Bader charges", "method": {"name": "r²SCAN, with Bader's analysis of the density", "program": "our DFT code", "known_error": "In our tests on over 100 crystals, our DFT code's and VASP's mean charges of an element differed by 0.01 e in the median, and by about 0.3 e at most, in perchlorates, where our DFT code's match a calculation with all the electrons."}, "notes": ["A Bader charge is not an oxidation state: in a salt it's usually smaller, and in an alloy it also counts how the atoms share the space.", "Our own script averages the atoms' charges, and gives any maximum of the density on a bond between two like atoms of a non-metal or metalloid to those atoms.", "The remaining notes are on the crystal's structure and ground state.", "r²SCAN puts Cu's and Ag's filled d levels too high, so such a compound's gap is typically 0.6 to 1.1 eV too narrow, and can close."], "caution": "The crystal's structure or ground state is in some doubt; see the notes after the results.", "values": {"mean_charges_e": {"Rb": 0.81, "Ag": 0.24, "Se": -0.76}, "mean_basin_volumes_Å3": {"Rb": 28.9, "Ag": 19.9, "Se": 31.2}}, "structure": {"cell": {"a": 16.639, "b": 4.396, "c": 8.995, "beta": 113.53}, "sites": [["Rb", "4i", 0.1351, 0, 0.0476], ["Ag", "4i", 0.0585, 0, 0.406], ["Ag", "4i", 0.3112, 0, 0.561], ["Ag", "4i", 0.4094, 0, 0.3585], ["Se", "4i", 0.1992, 0, 0.6996], ["Se", "4i", 0.4799, 0, 0.7808]], "relaxed_in": "r²SCAN", "starting_structure": "a measured one from the Crystallography Open Database"}, "ground_state": {"method": "r²SCAN", "program": "our DFT code", "energy_above_hull_meV_per_atom": 0, "magnetic_order": "none"}, "notes_on_the_results": {"notes": ["The remaining notes are on the crystal's structure and ground state.", "Learned potentials relaxed some other structures of this formula and put them higher, and DFT didn't calculate them, so one may still be lower."]}, "run_times": {"this_property": ["Our DFT code, r²SCAN single point with Bader charges (12 atoms, 144 k-points): 29 s on 4 vCPUs (AMD EPYC)."]}}